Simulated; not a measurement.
{"formula": "Co5Al6", "space_group": "Immm", "property": "electron–phonon coupling and superconductivity", "method": {"name": "An attempt at harmonic phonons and their coupling to the electrons by linear response in r²SCAN, without spin–orbit coupling, and then at the isotropic Eliashberg equations, with an assumed μ* of 0.13, the conventional value (arXiv:cond-mat/9604124), which we take at the phonons' root mean square energy", "program": "dft", "known_error": "In our tests on 39 superconductors it gave 0.3 to 5.5 times the measured transition temperature, and typically 1.3 times, on 20 its λ was typically 1.5 times the value inferred from experiment, and a few metals that hardly superconduct, or don't, got transitions of up to 12 K."}, "notes": ["The remaining notes are on the crystal's structure and ground state.", "r²SCAN puts the magnetic metals Cr, Fe and Co too low in energy beside many of their compounds, so one that has been made can seem unstable, most of all where that element is among its competing phases."], "caution": "Some of these results are doubtful; see the notes after them.", "values": {"electron_phonon_coupling_lambda": null, "superconducting_temperature_K": null}, "structure": {"cell": {"a": 4.013, "b": 5.568, "c": 12.006}, "sites": [["Co", "2a", 0, 0, 0], ["Co", "4i", 0, 0, 0.3281], ["Co", "4j", 0.5, 0, 0.1626], ["Al", "4h", 0, 0.238, 0.5], ["Al", "8l", 0, 0.2557, 0.1639]], "relaxed_in": "r²SCAN", "starting_structure": "a calculated one from the Alexandria database"}, "ground_state": {"method": "r²SCAN", "program": "dft", "energy_above_hull_meV_per_atom": 47, "magnetic_order": "antiferromagnetic", "kind_of_order_is_decided_in_this_method": false}, "notes_on_the_results": {"notes": ["No value is given. The ground state has moments, which a run in PBEsol didn't keep, and this calculation is of the crystal without them.", "The run's numbers follow all the same. They may be far off.", "The DFT code relaxed the crystal again in r²SCAN, where its volume is 0.5% smaller. Linear response gave its harmonic phonons and their coupling to the electrons, on a mesh that stands for a supercell 12 Å wide. The electrons' smearing of 0.4 eV, with which the phonons were calculated, can hide a weak charge-density wave. For the sums over the Fermi surface, the phonons and their coupling were interpolated onto a much denser mesh.", "Coupling: λ = 0.14, with 0.37 states per eV per atom at r²SCAN's Fermi level. The phonons that couple have a logarithmic mean of 28.9 meV and a root mean square of 32.7 meV, so λ⟨ω²⟩ = 149 meV². That product goes inversely as the mass of the atoms that move, so it weighs light atoms most, and compares the strength of scattering only between crystals of like masses. The highest phonon is 53.0 meV.", "Phonons under 28.6 meV give half of λ. By wavevector, the 39% of the zone that couples most strongly gives half. The three lowest of the 33 branches give 16%. By the atoms that move, Co gives 0.07 and Al gives 0.07.", "Transition: the isotropic Eliashberg equations give none down to 0.1 K with an assumed repulsion of μ* = 0.13, or even 0.10.", "The coupling makes the electrons 1 + λ = 1.14 times as heavy, and with that their heat capacity over the temperature is γ = 11.01 mJ/(mol K²) per formula unit. The bands alone give a plasma energy of E = 3.5 eV and a Fermi speed of v = 0.39 × 10⁶ m/s, in the mean over directions. With no isotropic transition, no gap, penetration depth or coherence length is given.", "With an eighth of the points on the mesh for the Fermi surface, λ comes out within 1%. The full mesh's density of states is within 3% of the converged one. The phonons' own mesh wasn't refined. The phonons were calculated directly at none of the wavevectors that would double the primitive cell, so an instability there could be missed.", "The remaining notes are on the crystal's structure and ground state.", "The magnetic order is undecided, since the lowest states are too close to rank with confidence. DFT often gives a metal weak moments that the real one lacks, so this one's may not be real."]}, "run_times": {"this_property": ["r²SCAN single point, 2 runs (11 atoms): 7 s (64 k-points) and 12 s (648 k-points) on 4 vCPUs (Intel Xeon).", "r²SCAN relaxation (11 atoms, 320 k-points, 5 steps): 24 s on 4 vCPUs (Intel Xeon Platinum 8488C).", "r²SCAN DFPT electron–phonon coupling with its ground state, Boltzmann resistivity and Eliashberg equations (11 atoms, 243 k-points, 9-point q-mesh, 4,608-point fine k- and q-mesh): 40 min on 60 vCPUs (Intel Xeon).", "Together these used 40 vCPU-hours."]}}